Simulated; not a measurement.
{"formula": "V(C4O4)F·2H2O", "space_group": "P2_1/c", "property": "refractive index and optical absorption", "method": {"name": "r²SCAN+U+rVV10 by independent particles, moved to HSE06's gap, without excitons, local fields, phonons or spin–orbit coupling", "program": "dft", "known_error": "We have no test on magnets, and in our tests on 54 other crystals with direct gaps over 1.2 eV, it missed the refractive index measured below the gap by 3% on average."}, "notes": ["In a magnet one shift for all transitions is crude, and those within an ion's own shell, which colour many such crystals, are missing. Local fields would lower the index and the absorption most for light polarised perpendicular to its layers. In our tests on four layered semiconductors, that index less the one within the layers was 0.2 to 0.6 too high, so a large birefringence may be half the real one, and a small one many times too small or of the wrong sign.", "The onsets share the error of HSE06's gap. In our tests on seven magnetic oxides of Ti or V, HSE06's gap was 0.9 to 2.2 eV wider than the measured one.", "The remaining notes are on the crystal's structure and ground state.", "In our tests on oxides, the gap in r²SCAN with a U missed measured ones by 0.5 eV on average, and was about as often too wide as too narrow.", "r²SCAN+U+rVV10 can choose the wrong magnetic order, or give one to a crystal that really has none."], "caution": "Some of these results are doubtful; see the notes after them.", "structure": {"cell": {"a": 3.851, "b": 10.962, "c": 7.758, "beta": 103.7}, "sites": [["V", "2a", 0, 0, 0], ["H", "4e", 0.1341, 0.2326, 0.9864], ["H", "4e", 0.2139, 0.7016, 0.6849], ["C", "4e", 0.3269, 0.028, 0.3845], ["C", "4e", 0.4718, 0.0842, 0.5573], ["O", "4e", 0.0338, 0.6704, 0.5822], ["O", "4e", 0.1121, 0.067, 0.248], ["O", "4e", 0.434, 0.1862, 0.6223], ["F", "2b", 0.5, 0, 0]], "relaxed_in": "r²SCAN+U+rVV10 (U = 1 eV on V)", "starting_structure": "a measured one from the Crystallography Open Database"}, "values": {"refractive_index_at_long_wavelengths": 1.79, "electronic_permittivity": 3.22, "refractive_index_at_589_nm": 1.85, "refractive_index_at_589_nm_by_polarisation": {"at 23° from a": 1.57, "along b": 1.89, "at 37° from c": 2.07}, "birefringence_at_long_wavelengths": 0.432, "birefringence_at_589_nm": 0.5, "abbe_number": 18, "onset_of_direct_absorption_at_1_per_μm_eV": 3.15, "onset_above_band_gap_eV": 0.18, "onset_of_direct_absorption_at_10_per_μm_eV": 4.29, "direct_absorption_at_589_nm_per_μm": 0, "efficiency_of_an_ideal_solar_cell_0.5_μm_thick_by_direct_absorption_percent": 2.1}, "ground_state": {"method": "r²SCAN+U+rVV10", "program": "dft", "energy_above_hull_meV_per_atom": 180, "magnetic_order": "antiferromagnetic"}, "notes_on_the_results": {"notes": ["Every transition is moved up by 1.42 eV, which makes the least direct gap 3.07 eV, as in HSE06. The band gap in HSE06 is 2.97 eV, and without phonons nothing is absorbed between the two.", "The transition across r²SCAN+U+rVV10's least direct gap is forbidden or nearly so: its Kane energy 2|p|²/m is under 0.01 eV. The first transition at that point whose mean Kane energy is 1 eV or more lies 1.52 eV higher.", "Some polarisation reaches 1 per μm at 3.11 eV, but from 3.86 to 4.24 eV none does, and only at 4.36 eV do they all. The first polarisation lies along b and the last at 24° from a, 90° apart. In between, the strongest absorption falls back to 0.00 per μm, at 4.18 eV.", "Up to 10 eV, the mean ε₂, smoothed, has 5 peaks, of which the lowest in energy and the most prominent are 0.41 at 3.7 eV, 2.3 at 4.4 eV, 5.3 at 5.5 eV and 2.9 at 8.9 eV.", "Sunlight (AM1.5G) offers 2.0 mA/cm² above the band gap of 2.97 eV, of which a film 500 nm thick on a mirror, with no reflection at its front, absorbs 0.9 by direct transitions. With only the radiative loss of a perfect absorber with that gap, a film's efficiency would be 2.1%.", "A weaker band lies below the main absorption, and the onset at 1 per μm may be either's."]}, "run_times": {"this_property": ["HSE06 single point with band energies (64 atoms, 12 k-points, bands at 6 k-points, spin-polarised): 1.7 min on 32 vCPUs (AMD EPYC).", "r²SCAN+U+rVV10 single point with independent-particle optics, 2 runs (64 atoms, 64 k-points, spin-polarised): 3.1 min (1 k-point for the optics, 103 empty bands) and 64 min (174 empty bands) on 16 vCPUs (AMD EPYC).", "Together these used 19 vCPU-hours."]}}